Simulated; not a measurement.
{"formula": "Sr2CrNbO6", "space_group": "Fm-3m", "property": "infrared spectrum", "method": {"name": "r²SCAN+U (U = 1 eV on Cr), from the harmonic vibrations at Γ and the Born charges, with those charges from Berry phases, and with the electronic permittivity in HSE06", "program": "dft", "known_error": "In our tests of r²SCAN on 200 measured infrared and Raman lines of 41 crystals, half of the frequencies were within 1.6% and nine in ten within 7%, soft ones worst, but no intensity was compared with a measurement; none of those tests was on a magnet."}, "notes": ["In our tests HSE06's electronic permittivity was 5% below the measured one in MnO, and 7 to 25% below PBEsol+U's in four oxides.", "By symmetry, the optical modes are A1g + Eg + 2T2g, seen in Raman spectra alone; 4T1u, seen in infrared spectra alone; and T1g + T2u, seen in neither.", "Only a few kinds of bond are examined in naming a mode's motion, so it may also stretch others.", "The magnetic order has less symmetry than the atoms, and the modes are averaged over its domains, so any splitting that it causes is left out.", "The lines are at their harmonic, transverse frequencies, and a negative one is imaginary. Stability away from Γ wasn't calculated. Intensities are areas, averaged over directions and for a mole of the formula as it's written. A relative one has the largest as 100, and is null where symmetry forbids the line. Only the main shares of the kinetic energy are given.", "The remaining notes are on the crystal's structure and ground state.", "In our tests on oxides, the gap in r²SCAN with a U missed measured ones by 0.5 eV on average, and was about as often too wide as too narrow.", "r²SCAN+U can choose the wrong magnetic order, or give one to a crystal that really has none."], "caution": "Some of these results are doubtful; see the notes after them.", "structure": {"cell": {"a": 7.889}, "sites": [["Sr", "8c", 0.25, 0.25, 0.25], ["Cr", "4a", 0, 0, 0], ["Nb", "4b", 0.5, 0.5, 0.5], ["O", "24e", 0.2496, 0, 0]], "relaxed_in": "r²SCAN+U (U = 1 eV on Cr)", "starting_structure": "a calculated one from the Materials Project"}, "values": {"infrared_active_lines": 4, "strongest_line_cm-1": null, "as_calculated_for_the_unstable_structure": {"strongest_line_cm-1": 586, "its_intensity_km_per_mol": 6088, "total_intensity_km_per_mol": 13573, "highest_polar_longitudinal_frequency_cm-1": 800, "lines": [{"frequency_cm-1": -88, "symmetry": "T1g", "relative_intensity": null, "raman_active": false, "kinetic_energy": "O 100%"}, {"frequency_cm-1": 127, "symmetry": "T2g", "relative_intensity": null, "raman_active": true, "kinetic_energy": "Sr 99%"}, {"frequency_cm-1": 130, "symmetry": "T1u", "relative_intensity": 21, "raman_active": false, "kinetic_energy": "Sr 57%, O 25%"}, {"frequency_cm-1": 272, "symmetry": "T2u", "relative_intensity": null, "raman_active": false, "kinetic_energy": "O 100%"}, {"frequency_cm-1": 321, "symmetry": "T1u", "relative_intensity": 91, "raman_active": false, "kinetic_energy": "O 49%, Nb 49%"}, {"frequency_cm-1": 381, "symmetry": "T1u", "relative_intensity": 11, "raman_active": false, "kinetic_energy": "Cr 78%, Nb 16%"}, {"frequency_cm-1": 426, "symmetry": "T2g", "relative_intensity": null, "raman_active": true, "kinetic_energy": "O 99%"}, {"frequency_cm-1": 586, "symmetry": "T1u", "relative_intensity": 100, "raman_active": false, "kinetic_energy": "O 97%", "motion": "stretches Nb–O and Cr–O"}, {"frequency_cm-1": 632, "symmetry": "Eg", "relative_intensity": null, "raman_active": true, "kinetic_energy": "O 100%", "motion": "stretches Nb–O and Cr–O"}, {"frequency_cm-1": 845, "symmetry": "A1g", "relative_intensity": null, "raman_active": true, "kinetic_energy": "O 100%", "motion": "stretches Nb–O and Cr–O"}]}}, "ground_state": {"method": "r²SCAN+U", "program": "dft", "energy_above_hull_meV_per_atom": 0, "magnetic_order": "antiferromagnetic"}, "notes_on_the_results": {"notes": ["The second strongest line, at 321 cm⁻¹, is 91% as strong as the strongest, so a small error could make them change places. No line or strength counts as a value, since the structure is unstable.", "The Born charges, as means over directions and each element's atoms, are 2.56 for Sr, 3.91 for Cr, 7.40 for Nb and −2.74 for O. A line's dipole needn't follow from the mean Born charges, since their principal values run from −4.80 to −1.71 for O. A flat surface's strongest phonon polariton, at which the permittivity is −1, lies at 760 cm⁻¹.", "An imaginary frequency means that in r²SCAN+U the crystal would distort along that vibration. Moving the atoms along the vibration at 88i cm⁻¹ would lower the space group to I4/m, R-3 or C2/m, or further, depending on how its components are combined."]}, "run_times": {"this_property": ["r²SCAN+U finite-difference Γ-point phonons with their ground state (20 atoms, 64 k-points, spin-polarised): 2.5 min on 16 vCPUs (AMD EPYC).", "r²SCAN+U single point with Berry-phase polarisation, 5 runs (20 atoms, 144 k-points, spin-polarised): 25 to 76 s each on 4 vCPUs, summing to 5.5 min.", "r²SCAN+U single point with Berry-phase polarisation, 8 runs (20 atoms, 144 k-points, spin-polarised): 17 to 32 s each on 16 vCPUs, summing to 3.0 min.", "HSE06 single point (20 atoms, 36 k-points, spin-polarised): 96 s on 16 vCPUs (Intel Xeon).", "HSE06 DFPT permittivity and Born charges with their ground state (20 atoms, 36 k-points, further k-points of its own for the field's response, spin-polarised): 3.1 min on 32 vCPUs (AMD EPYC).", "Together these used 3.9 vCPU-hours."]}}